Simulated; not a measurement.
{"subject": "a clean grain boundary", "material": "Nb (bcc)", "boundary": "Σ37 (750)[001] symmetric tilt boundary", "method": "Plane-wave PAW DFT in our DFT code, at 0 K, without vibrations or spin–orbit coupling. The cell is a periodic bicrystal of 66 atoms, with two equivalent boundaries about 13 Å apart. r²SCAN relaxed its atoms (to 0.01 eV/Å, from a shaken start in place of the program's test for saddles) and its third vector, with the other two held at r²SCAN's bulk lattice. The boundary's energy is the bicrystal's excess over the perfect crystal, on the same k-points in the plane. The work of separation is the energy to part one boundary into two faces in the same repeat, so it has no plastic work and no larger reconstruction. The faces are as the cut leaves them, and may keep part of the boundary. r²SCAN relaxed the faces on a coarser mesh, and their energy is on the bicrystal's. The values in PBEsol and RPBE are single points on r²SCAN's structures, scaled evenly to each method's own bulk volume. The bicrystal's mesh has 78 k-points, a Gaussian smearing of 0.15 eV is extrapolated to none, and the smooth cutoff's middle is 450 eV in r²SCAN, 450 eV in PBEsol and 450 eV in RPBE. The search for lower electronic states was on for these energies.", "search": "Potentials only proposed the structures. 1,180 trials, many with annealing, varied the grains' slide and the boundary's number of atoms, in repeats of up to 2 coincidence cells. Most ran on the learned potential NEP89, and the learned potential PET-MAD ranked the best. The first two searches, which were independent, ended on the same energy. r²SCAN relaxed 3 candidates, and this is the lowest that ended soundly, or the simplest within 0.003 J/m² plus 0.7% of it. The cut is the weakest that the potential found among 52 flat and wavy ones.", "lab_check": "This sort missed its lab check, of clean boundaries in metals. The median of three of our higher-energy boundaries stood for a polycrystal. The energies were measured hot, and ours are at 0 K. Works of separation are unchecked.", "our_tests": "These are of samples from all our crystals. Of 62 boundaries searched again, about three times as long and from other seeds, 4 fell by 3 to 5% in energy and no other by over 1%. In 30, grains 1.7 times as thick changed the energy by 1.3% on average (at most 6.5%), and the excess volume by 0.03 Å (10% of its mean). Relaxing 13 again, with no symmetry and the program's own tolerances and test for saddles, left 12 within 0.5%, while one grain of the other transformed. On six, VASP's r²SCAN was within 3% of our DFT code's in the work of separation, and in the energy within 4%, or 0.003 J/m² for a twin of 0.02.", "geometry": {"relation": "The upper grain is the lower one turned by 180° about the boundary's normal.", "disorientation_deg": 18.9, "lower_grain's_directions": {"x": "[001]", "y": "[5-70]"}, "r²SCAN_lattice_constants_A": [3.303, 3.303, 3.303], "in_series": ["symmetric tilt about [001], at 71.1° (the tilt angle, which is 0° on (100))"]}, "boundary_energy_J_m2": {"r²SCAN": 0.802, "PBEsol": 0.868, "RPBE": 0.787}, "work_of_separation_J_m2": {"r²SCAN": 3.84, "PBEsol": 4.01, "RPBE": 3.28}, "agreement": "The methods agree on the sign of the boundary's energy, and span 10% of r²SCAN's value. The methods agree on the sign of the work of separation, and span 19% of r²SCAN's value.", "r²SCAN_plain_faces": {"about": "r²SCAN relaxed the perfect crystal's slab, 14 Å thick or more and in its smallest repeat, at the flat cut on this plane that the potential found weakest. Where the grains' planes differ, it's the mean of their two slabs. The work to those faces is the work of that cleaving less the boundary's energy.", "work_of_cleaving_the_perfect_crystal_J_m2": 4.65, "work_of_separation_to_those_faces_J_m2": 3.85}, "r²SCAN_form": {"about": "A bond joins atoms within 3.99 Å. An atom is disturbed if its nearest shells, of twelve or more atoms, lie, as a root mean square, over a tenth of the shortest bond from their places in either grain. A hole's radius is the distance from its middle to the nearest nucleus. Counts are for one boundary.", "excess_volume_A3_per_A2": 0.15, "repeat_in_coincidence_cells": 1, "repeat's_area_A2": 46.9, "the_boundary's_plane_is": "a glide plane", "disturbed_atoms_per_nm2": 29.8, "net_bonds_missing_per_nm2": 0.0, "bonds_cut_in_separation_per_nm2": 51.1, "shortest_distances_A": {"bicrystal": {"Nb–Nb": 2.57}, "bulk": {"Nb–Nb": 2.86}}, "roomiest_hole's_radius_A": {"bicrystal": 2.08, "bulk": 1.85}}, "r²SCAN_sites": {"about": "The 12 most disturbed of the boundary's unlike sites, and then the bulk's.", "columns": ["element", "height_over_the_boundary_A", "in_each_repeat", "bonds", "shortest_bond_A", "mean_bond_A", "voronoi_volume_A3", "bader_charge_e"], "rows": [["Nb", 0.57, 2, 14, 2.57, 3.11, 18.0, -0.11], ["Nb", 0.75, 2, 15, 2.77, 3.19, 19.8, 0.09], ["Nb", 1.62, 2, 13, 2.57, 3.01, 17.7, -0.08], ["Nb", 0.61, 2, 14, 2.77, 3.06, 18.1, -0.01], ["Nb", 2.75, 2, 13, 2.59, 3.01, 17.7, -0.07], ["Nb", 1.97, 2, 15, 2.79, 3.18, 19.6, 0.09], ["Nb", 1.72, 2, 14, 2.77, 3.06, 18.1, -0.01], ["Nb", 3.79, 2, 14, 2.66, 3.07, 17.8, -0.03], ["Nb", 2.94, 2, 14, 2.77, 3.05, 17.9, 0.01], ["Nb", 3.26, 2, 14, 2.78, 3.08, 18.6, 0.04], ["Nb", 4.93, 2, 14, 2.69, 3.06, 17.8, -0.02], ["Nb", 4.08, 2, 14, 2.81, 3.05, 18.1, 0.02], ["Nb", "bulk", null, 14, 2.86, 3.05, 18.0, 0.0]]}, "r²SCAN_other_forms": [{"repeat_in_coincidence_cells": 1, "boundary_energy_J_m2": 0.821, "excess_volume_A3_per_A2": 0.14}, {"repeat_in_coincidence_cells": 1, "boundary_energy_J_m2": 0.824, "excess_volume_A3_per_A2": 0.14}], "r²SCAN_structure": {"about": "The relaxed bicrystal, in Cartesian Å. One boundary lies at z = 12.82, and the other at about 0.", "cell": [[3.303, 0.0, 0.0], [1.652, 14.209, 0.0], [0.0, 0.0, 25.647]], "atoms": ["Nb 3.35 9.09 0.57", "Nb 1.69 11.49 0.61", "Nb 3.39 13.74 0.75", "Nb 0.57 1.95 1.62", "Nb 2.36 4.30 1.72", "Nb 4.00 6.54 1.97", "Nb 1.97 8.89 2.75", "Nb 3.50 11.25 2.94", "Nb 1.89 13.49 3.26", "Nb 2.08 1.62 3.79", "Nb 0.56 3.97 4.08", "Nb 2.21 6.21 4.43", "Nb 3.74 8.52 4.93", "Nb 2.00 10.87 5.26", "Nb 3.62 13.17 5.63", "Nb 0.35 1.26 6.05", "Nb 2.06 3.55 6.41", "Nb 3.78 5.85 6.78", "Nb 2.16 8.15 7.20", "Nb 3.78 10.45 7.56", "Nb 2.04 12.80 7.89", "Nb 1.92 0.89 8.39", "Nb 3.57 3.13 8.75", "Nb 2.05 5.49 9.03", "Nb 3.90 7.82 9.57", "Nb 2.28 10.06 9.89", "Nb 3.81 12.42 10.07", "Nb 0.13 0.56 10.85", "Nb 1.77 2.80 11.10", "Nb 3.56 5.16 11.20", "Nb 2.39 7.57 12.07", "Nb 4.09 9.82 12.21", "Nb 2.43 12.22 12.25", "Nb 1.60 5.12 13.40", "Nb 3.26 2.71 13.44", "Nb 1.56 0.46 13.58", "Nb 4.38 12.26 14.44", "Nb 2.60 9.90 14.54", "Nb 0.95 7.67 14.79", "Nb 2.98 5.31 15.58", "Nb 1.45 2.95 15.76", "Nb 3.07 0.71 16.08", "Nb 2.88 12.59 16.62", "Nb 4.40 10.24 16.90", "Nb 2.75 8.00 17.26", "Nb 1.21 5.69 17.75", "Nb 2.96 3.34 18.09", "Nb 1.33 1.04 18.45", "Nb 4.60 12.95 18.87", "Nb 2.89 10.66 19.24", "Nb 1.18 8.36 19.60", "Nb 2.80 6.06 20.02", "Nb 1.17 3.76 20.38", "Nb 2.91 1.41 20.72", "Nb 3.03 13.32 21.22", "Nb 1.38 11.08 21.57", "Nb 2.91 8.72 21.85", "Nb 1.06 6.39 22.39", "Nb 2.68 4.15 22.71", "Nb 1.15 1.79 22.89", "Nb 4.83 13.65 23.68", "Nb 3.18 11.41 23.93", "Nb 1.40 9.05 24.03", "Nb 2.57 6.64 24.90", "Nb 0.87 4.39 25.03", "Nb 2.53 1.99 25.08"]}, "run_times": ["search for the boundary's low forms, on the learned potential NEP89 (in LAMMPS) and the learned potential PET-MAD, 2 runs: 262 to 283 s each on 16 vCPUs (AMD EPYC).", "r²SCAN relaxation of the bulk, in our DFT code (1 atoms): 16 s on 16 vCPUs (AMD EPYC).", "r²SCAN relaxation of one form of the boundary, with single points of it and of the perfect crystal, in our DFT code, 3 runs (64 to 66 atoms): 319 to 613 s each on 16 vCPUs (AMD EPYC 9755, Intel Xeon 6975P-C).", "r²SCAN single points of the bicrystal and the perfect crystal, in our DFT code, 3 runs (64 to 66 atoms): 851 to 1,742 s each on 16 vCPUs (AMD EPYC, Intel Xeon).", "search for the weakest cut, on the learned potential PET-MAD (66 atoms): 44 s on 16 vCPUs (Intel Xeon).", "r²SCAN relaxation and single point of the cleaved cell, in our DFT code, 2 runs (37 to 66 atoms): 267 to 1,511 s each on 16 vCPUs (AMD EPYC, AMD EPYC 9R45).", "PBEsol relaxation of the bulk, in our DFT code (1 atoms): 12 s on 16 vCPUs (AMD EPYC).", "PBEsol single points of the bicrystal and the perfect crystal, in our DFT code (66 atoms): 588 s on 16 vCPUs (AMD EPYC).", "PBEsol single point of the cleaved cell, in our DFT code (66 atoms): 812 s on 16 vCPUs (Intel Xeon).", "RPBE relaxation of the bulk, in our DFT code (1 atoms): 12 s on 16 vCPUs (AMD EPYC).", "RPBE single points of the bicrystal and the perfect crystal, in our DFT code (66 atoms): 361 s on 16 vCPUs (Intel Xeon).", "RPBE single point of the cleaved cell, in our DFT code (66 atoms): 758 s on 16 vCPUs (Intel Xeon).", "search for the perfect crystal's weakest flat cut, on the learned potential PET-MAD (37 atoms): 23 s on 8 vCPUs (AMD EPYC)."]}